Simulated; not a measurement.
{"formula": "Cr4GeSe8", "space_group": "F-43m", "property": "phonon spectrum", "method": {"name": "harmonic phonons by finite displacements in r²SCAN", "program": "The DFT code for the forces and phonopy 4.13 for the interpolation, with our own scripts for the force constants and sums", "known_error": "In our tests on crystals that r²SCAN makes magnetic metals, the highest optical frequency at Γ, without any longitudinal shift, was typically 4% from the measured one and at worst 19% (12 crystals), but it gave a stable ferromagnet (hcp Co) a large imaginary mode in two programs."}, "notes": ["The force constants are from frozen waves at 4 distinct wavevectors, on a superlattice that is at least 14 Å across.", "The k-mesh stands for a supercell 44 Å across, and not the 48 or more that we aim at in a metal, to keep within our limits on one calculation's memory and time.", "Its magnetic state has less symmetry than its space group, as has any distortion that comes with it, which can split modes, and where it makes two kinds of one named point, the softer is listed.", "The electrons are smeared by 0.15 eV, which weakens any anomaly that comes from the Fermi surface.", "The sums over the modes are given whether or not the crystal survives to each temperature, and leave out anharmonicity, thermal expansion, the electrons' part and the spins' part.", "The k-points can move a metal's low modes far: in our tests a denser mesh raised one by half in one metal, and made a large imaginary one real in another.", "An instability that the Fermi surface causes between the calculated wavevectors could be missed, as could a weak one to a uniform strain.", "The Debye temperature is that of a Debye spectrum with the same mean frequency, and can lie far from the usual one, which rests on the sound waves.", "The dispersion's lines are in the reciprocal axes of the conventional cell, and run from Γ up to the wave that doubles the primitive cell. A point with * is interpolated, which is least sure for the lowest branches, and can make a real mode imaginary. The moments make some equivalent directions unlike. Each line is only one of those, and its indices don't say which.", "The remaining notes are on the crystal's structure and ground state.", "r²SCAN can give a metal moments that are too large, or that the real one lacks, and can choose the wrong order."], "caution": "Some of these results are doubtful; see the notes after them.", "structure": {"cell": {"a": 10.492}, "sites": [["Cr", "16e", 0.383, 0.383, 0.383], ["Ge", "4a", 0, 0, 0], ["Se", "16e", 0.134, 0.134, 0.134], ["Se", "16e", 0.6178, 0.6178, 0.6178]], "relaxed_in": "r²SCAN", "starting_structure": "a calculated one, made by putting other elements into a structure from the Materials Project or the Crystallography Open Database and relaxing it with the learned potential PET-OMat"}, "values": {"has_imaginary_modes": false, "highest_frequency_cm-1": 296, "optical_frequencies_at_gamma_cm-1": [91, 91, 93, 93, 93, 97, 124, 124, 126, 137, 137, 137, 139, 140, 146, 147, 167, 178, 178, 178, 194, 229, 230, 230, 234, 236, 242, 242, 242, 260, 260, 265, 286, 286, 289, 291], "frequencies_at_zone_boundary_cm-1": {"L": [47, 47, 69, 70, 85, 91, 102, 105, 113, 114, 115, 118, 144, 144, 144, 151, 151, 153, 154, 155, 171, 171, 173, 179, 229, 230, 236, 236, 237, 239, 246, 248, 255, 257, 268, 270, 272, 284, 295], "X": [56, 60, 77, 78, 78, 101, 104, 106, 116, 119, 120, 121, 129, 131, 138, 141, 149, 157, 157, 166, 168, 169, 176, 181, 227, 229, 237, 237, 238, 244, 244, 244, 256, 260, 260, 268, 274, 275, 293]}, "dispersion_cm-1": {"(ζ, 0, 0)": {"ζ = 0": [0, 0, 0, 91, 91, 93, 93, 93, 97, 124, 124, 126, 137, 137, 137, 139, 140, 146, 147, 167, 178, 178, 178, 194, 229, 230, 230, 234, 236, 242, 242, 242, 260, 260, 265, 286, 286, 289, 291], "ζ = 1/2*": [35, 38, 58, 84, 85, 96, 98, 98, 101, 113, 124, 125, 131, 141, 144, 146, 147, 147, 153, 166, 173, 173, 175, 185, 228, 229, 235, 235, 237, 240, 243, 243, 259, 261, 262, 277, 281, 282, 292], "ζ = 1": [56, 60, 77, 78, 78, 101, 104, 106, 116, 119, 120, 121, 129, 131, 138, 141, 149, 157, 157, 166, 168, 169, 176, 181, 227, 229, 237, 237, 238, 244, 244, 244, 256, 260, 260, 268, 274, 275, 293]}, "(ζ, ζ, 0)": {"ζ = 0": [0, 0, 0, 91, 91, 93, 93, 93, 97, 124, 124, 126, 137, 137, 137, 139, 140, 146, 147, 167, 178, 178, 178, 194, 229, 230, 230, 234, 236, 242, 242, 242, 260, 260, 265, 286, 286, 289, 291], "ζ = 1/2*": [43, 51, 72, 76, 87, 90, 98, 99, 109, 112, 114, 130, 139, 139, 147, 148, 149, 150, 157, 159, 171, 172, 174, 180, 229, 229, 235, 236, 237, 238, 246, 246, 254, 260, 266, 270, 275, 281, 293], "ζ = 1": [57, 57, 77, 78, 78, 101, 104, 104, 116, 119, 119, 119, 130, 134, 140, 140, 148, 158, 158, 165, 169, 169, 177, 181, 228, 228, 236, 236, 239, 243, 243, 244, 256, 256, 258, 269, 272, 272, 296]}, "(ζ, ζ, ζ)": {"ζ = 0": [0, 0, 0, 91, 91, 93, 93, 93, 97, 124, 124, 126, 137, 137, 137, 139, 140, 146, 147, 167, 178, 178, 178, 194, 229, 230, 230, 234, 236, 242, 242, 242, 260, 260, 265, 286, 286, 289, 291], "ζ = 1/4*": [28, 29, 57, 83, 83, 88, 99, 100, 105, 117, 119, 123, 139, 140, 141, 145, 147, 151, 152, 163, 175, 175, 175, 186, 229, 230, 233, 235, 236, 240, 243, 244, 258, 261, 266, 279, 281, 285, 294], "ζ = 1/2": [47, 47, 69, 70, 85, 91, 102, 105, 113, 114, 115, 118, 144, 144, 144, 151, 151, 153, 154, 155, 171, 171, 173, 179, 229, 230, 236, 236, 237, 239, 246, 248, 255, 257, 268, 270, 272, 284, 295]}}, "density_of_states": {"bin_width_cm-1": 20, "percent_of_modes": [0, 1, 4, 5, 7, 11, 7, 15, 11, 1, 0, 15, 10, 9, 4]}, "mean_frequency_cm-1": 173, "mean_frequency_by_element_cm-1": {"Cr": 218, "Ge": 179, "Se": 150}, "debye_temperature_of_the_mean_frequency_K": 333, "widest_gap_cm-1": 33, "branch_groups": [{"branches": 24, "range_cm-1": [0, 194], "kinetic_energy_percent": {"Se": 82, "Cr": 13}}, {"branches": 15, "range_cm-1": [227, 296], "kinetic_energy_percent": {"Cr": 60, "Se": 29, "Ge": 11}}], "zero_point_energy_meV_per_atom": 32.3, "vibrational_free_energy_meV_per_atom": {"50 K": 32, "100 K": 28, "200 K": 10, "298 K": -19, "600 K": -151, "1000 K": -385}, "vibrational_entropy_J_per_K_mol_atoms": {"50 K": 3.2, "100 K": 10.7, "200 K": 23.8, "298 K": 32.8, "600 K": 49.6, "1000 K": 62.2}, "isochoric_heat_capacity_J_per_K_mol_atoms": {"50 K": 6.7, "100 K": 15.3, "200 K": 21.6, "298 K": 23.3, "600 K": 24.5, "1000 K": 24.8}, "isochoric_specific_heat_at_298_K_J_per_g_K": 0.333, "mean_on_site_force_constant_N_per_m": {"Cr": 162, "Ge": 157, "Se": 121}, "rms_displacement_along_one_axis_at_298_K_Å": {"Cr": 0.092, "Ge": 0.087, "Se": 0.092}, "rms_displacement_along_one_axis_at_0_K_Å": {"Cr": 0.044, "Ge": 0.04, "Se": 0.042}}, "ground_state": {"method": "r²SCAN", "program": "dft", "energy_above_hull_meV_per_atom": 14, "magnetic_order": "antiferromagnetic", "kind_of_order_is_decided_in_this_method": false}, "notes_on_the_results": {"notes": ["The zone's boundary is listed only where a wave doubles the cell. The softest mode there has 72% of its kinetic energy on Se and 26% on Cr, and moves the atoms mostly across the wavevector. Se moves furthest.", "It's calculated as a metal, without LO–TO splitting, so if the real crystal has a gap, the top of each band of modes may be too low.", "The forces are those of its calculated antiferromagnetic order at 0 K.", "The remaining notes are on the crystal's structure and ground state.", "The magnetic order is undecided, since the lowest states are too close to rank with confidence.", "In its magnetic order, a distortion strains the crystal by up to 0.3%, which is averaged out in the structure that is given.", "The ground state's bands, in r²SCAN, touch or overlap only slightly, and that functional can close a real gap."]}, "run_times": {"this_property": ["r²SCAN single point, 55 runs (spin-polarised): from 65 s (26 atoms, 108 k-points) to 8.7 min (52 atoms, 54 k-points) on 16 vCPUs, summing to 3.3 h.", "phonopy, phonon spectrum and thermal properties from given force constants (13 atoms): 1 s on 4 vCPUs (AMD EPYC).", "phonopy, phonon density of states from given force constants (13 atoms): 1 s on 4 vCPUs (AMD EPYC).", "phonopy, phonon dispersion from given force constants (13 atoms): 1 s on 4 vCPUs (AMD EPYC).", "Together these used 52 vCPU-hours."]}}